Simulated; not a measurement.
{"formula": "Ca4AuSn3", "space_group": "P4/mmm", "property": "Mössbauer parameters", "of": {"nucleus": "197Au"}, "method": {"name": "r²SCAN", "program": "dft", "known_error": "Those of linear gold(I) were 11 to 38% too small, and those of square-planar gold(III) up to 1.9 mm/s off, most of all where the measured one is near zero."}, "notes": ["Spin–orbit coupling is left out, which can move the gradients at and beside Au and Sn. In our tests it moved some heavy elements' by next to nothing, and Bi's in Bi₂Se₃ by over half.", "The line was fitted to shifts from −1.47 to +2.45 mm/s, so one outside that range may be further off."], "structure": {"cell": {"a": 3.552, "c": 16.997}, "sites": [["Ca", "2g", 0, 0, 0.108], ["Ca", "2g", 0, 0, 0.3671], ["Au", "1c", 0.5, 0.5, 0], ["Sn", "1d", 0.5, 0.5, 0.5], ["Sn", "2h", 0.5, 0.5, 0.2367]], "relaxed_in": "r²SCAN", "starting_structure": "a calculated one from the Alexandria database"}, "values": {"sites": {"Au": {"isomer_shift_mm_per_s": null, "quadrupole_splitting_mm_per_s": 1.41, "Vzz_1e21_V_per_m2": 13.3, "asymmetry": 0, "Vzz_axis": "along c"}}}, "ground_state": {"method": "r²SCAN", "program": "dft", "energy_above_hull_meV_per_atom": 51, "magnetic_order": "none"}, "notes_on_the_results": {"notes": ["The parameters are for atoms at rest. Velocities are for the γ ray of 77.3 keV. The splitting has the sign of eQVzz, for the ground level's tabulated quadrupole moment Q of +547 mb (Stone, IAEA, INDC(NDS)-0833, 2021).", "At Au the isomer shift comes out as +6.76 mm/s.", "By Löwdin's projections in the DFT code, Au's d orbitals hold 9.70 electrons, and dxy + dx²−y² − (dxz + dyz)/2 − dz² is −0.01, with z along the axis of Vzz. These counts move charge from anions to cations, so they compare only between sites with like neighbours, and to about 0.03 electron. A positive imbalance makes Vzz more positive, but uneven p orbitals, which aren't counted, often outweigh it.", "The isomer shift is against a source in Pt, from the density at the nucleus by a straight line that is fitted to the measured shifts of 12 sites. It misses those by nearly a fifth of their range, so the shift isn't given as a value."]}, "run_times": {"this_property": ["r²SCAN single point with electric field gradients (8 atoms, 1,944 k-points): 88 s on 4 vCPUs (Intel Xeon).", "r²SCAN single point with electric field gradients on a coarser k-mesh as a check (8 atoms, 900 k-points): 68 s on 4 vCPUs (Intel Xeon).", "r²SCAN single point (8 atoms, 392 k-points): 18 s on 4 vCPUs (AMD EPYC).", "Together these used 12 vCPU-minutes."]}}